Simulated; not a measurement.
{"formula": "NaCa2LaO4", "space_group": "P2/m", "property": "Bader charges", "method": {"name": "r²SCAN, with Bader's analysis of the density", "program": "our DFT code", "known_error": "In our tests on over 100 crystals, our DFT code's and VASP's mean charges of an element differed by 0.01 e in the median, and by about 0.3 e at most, in perchlorates, where our DFT code's match a calculation with all the electrons."}, "notes": ["A Bader charge is not an oxidation state: in a salt it's usually smaller, and in an alloy it also counts how the atoms share the space.", "Our own script averages the atoms' charges, and gives any maximum of the density on a bond between two like atoms of a non-metal or metalloid to those atoms.", "The remaining notes are on the crystal's structure and ground state.", "The gap in r²SCAN is typically 20 to 30% too narrow, by our tests."], "values": {"mean_charges_e": {"Na": 0.86, "Ca": 1.54, "La": 2.0, "O": -1.48}, "mean_basin_volumes_Å3": {"Na": 8.4, "Ca": 11.9, "La": 18.7, "O": 16.7}}, "structure": {"cell": {"a": 5.864, "b": 3.517, "c": 5.993, "beta": 107.93}, "sites": [["Na", "1a", 0, 0, 0], ["Ca", "1f", 0, 0.5, 0.5], ["Ca", "1g", 0.5, 0, 0.5], ["La", "1e", 0.5, 0.5, 0], ["O", "2m", 0.2536, 0, 0.7449], ["O", "2n", 0.2695, 0.5, 0.2673]], "relaxed_in": "r²SCAN", "starting_structure": "a calculated one from the Alexandria database"}, "ground_state": {"method": "r²SCAN", "program": "our DFT code", "energy_above_hull_meV_per_atom": 51, "magnetic_order": "none"}, "run_times": {"this_property": ["Our DFT code, r²SCAN single point with Bader charges (8 atoms, 336 k-points): 24 s on 4 vCPUs (Intel Xeon)."]}}